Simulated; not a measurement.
{"film": "amorphous Ga–Zn oxide (Ga:Zn = 2:1)", "defect": "an oxygen vacancy", "method": "Plane-wave PAW DFT in VASP 6.6.1, with the potentials In_d, Ga_d_GW, Zn, O and H, at 450 eV, in a periodic amorphous cell of about 72 metal atoms, made self-consistent at the one k-point (¼, ¼, ¼). Each run begins with a rough one in PBEsol, which in a charged cell gives a BRMIX warning, as it starts from neutral atoms. Every run is a single point at a structure that r²SCAN relaxed in our DFT code, in a cell that a learned potential had quenched. A defect's structure is a minimum from a search about one site. It needn't be the lowest there, nor its charge the stable one. The cell has one defect for about 100 O, and a uniform background cancels any charge. Its O are matched to the perfect film's by the least movement, which also names any vacant site, and a distance from the defect is from the nearest of that site and its H. r²SCAN and LAK are meta-GGAs, and HSE06 is a screened hybrid. A shift is a core electron's binding energy, as XPS sees it, less its element's mean in the perfect cell. An initial-state shift has no hole, and is that of the depth of r²SCAN's 1s level, for the metals too. A shift with the hole comes from the cost in total energy of taking an electron from one atom's O 1s, In 3d, Ga 2p or Zn 2p shell and out of the cell, while the valence electrons relax, without spin, and the atoms and the other core electrons are held. That cost less the 1s level's depth is set against its mean over eight O, or two atoms of that metal, drawn at random from the perfect cell, and the difference is added to the initial-state shift. A defect's cell is aligned with the perfect one on the levels of the half of the atoms that lie furthest from the defect. The atoms described are any hydroxyl's O, the nearest metal to any H on metal and, where electrons are trapped, the nearby metal or pair of metals whose spheres gain most s electrons in r²SCAN. Beside an H, those must also match the metals that hold the electrons in our DFT code. If that leaves no O or no metal, the most changed one is added, which is that within 4 Å whose 1s level the defect moves most, up or down. In, Ga and Zn count as bonded to O within 2.65, 2.35 and 2.5 Å, and to H within 2.45, 2.2 and 2.25, and H to O within 1.3.", "film's_making": "The film is modelled by 8 cubic, periodic and stoichiometric cells of 168 atoms, with no surface and no hydrogen of their own. A learned potential cooled each from a melt, at 10 K/ps from 1,900 to 700 K, at no pressure. r²SCAN relaxed the cells to zero pressure, though a cube keeps a shear stress of about 1 GPa, and aged them: it put a vacancy (neutral, and +2) or a proton at each O, or a hydride beside each metal atom, relaxed, undid that and relaxed again, and kept any form that was over 0.04 eV lower with no O–O or metal–metal bond. A wider search can still find lower ones. A sputtered or ALD film isn't made so, and its structure may differ.", "known_errors": "An initial-state shift can have the wrong sign beside a defect: in our first 450 or so defects, r²SCAN's hole added 0.4 to 1.0 eV at a hydroxyl, and took 0.3 to 1.0 eV from a metal with trapped electrons, 0.2 ± 0.1 from a hydride's metal and 0.1 ± 0.2 from an O beside a vacancy. Beside a charged defect that was alone, with no free carriers, the shifts would be roughly 0.2 eV higher for each positive charge and lower for each negative one, which can be 100% of them, and that isn't added. The few drawn atoms leave the zero of the shifts with a hole unsure by about 0.04 eV, or 8% of a shift of 0.5 eV. In five defects' cells, a cutoff of 600 eV or four k-points moved r²SCAN's shifts by at most 0.01 eV, or 2% of their mean size. Between gases, such shifts were within about 5% of those of PySCF with all electrons, though each metal had only two or three gases. No larger cell was tried, and no second code has repeated a film.", "lab_check": "Against hydroxyls' measured O 1s shifts in eight crystalline hydroxides and oxyhydroxides, r²SCAN's were 14% (0.16 eV) off on average, mostly too small, which passes our bar of 25%. LAK's and HSE06's were 12% off. In amorphous InGaZnO₄, ZnGa₂O₄ and ZnAl₂O₄, seven separations of O 1s from a metal's line, less the same in that metal's own oxide, were 92% (0.23 eV) off in r²SCAN, which misses that bar, though the sources themselves scatter by 0.1 to 0.3 eV. The shifts of metal–metal bonds in GaSe and InSe had the right sign and were 33% too small, but are too few for a test. No shift at a vacancy or a hydride was checked.", "series": "XPS shifts: oxygen vacancies in amorphous Ga–Zn oxide (Ga:Zn = 2:1)", "cell": {"name": "cell 3, site 101", "atoms_with_no_defect": "Ga48 Zn24 O96", "side_Å": 12.69, "film's_density_g/cm³": 5.08}, "charge": "0", "metals_about_the_vacant_site_in_the_perfect_film": "Ga3", "atoms_within_4_Å_of_the_defect_or_described_below,_by_their_numbers_in_this_cell,_xyz_in_Å": "the vacant site: 0.00 0.00 0.00; Ga 7: 0.71 -1.22 0.45; Ga 31: 1.34 1.16 0.60; O 87: -0.72 -1.66 -0.68; Ga 0: -1.03 -0.31 -1.91; O 78: 1.86 1.14 -1.58; O 89: -1.30 1.55 -2.00; O 73: 2.19 -1.65 -0.76; O 76: -1.83 2.19 0.87; O 98: 0.39 1.86 2.36; O 130: 0.84 2.92 -0.03; O 108: 0.39 -0.77 -2.96; O 95: 0.39 -2.78 1.40; Ga 15: 2.11 -0.56 -2.26; O 123: -1.44 -0.58 2.87; Zn 52: -2.55 0.79 2.05; Zn 65: 0.54 2.68 -2.07; O 79: 3.09 1.00 1.27; Ga 37: -2.57 2.26 -0.78; O 131: -3.48 -0.43 0.73; Ga 3: -0.39 3.34 1.29; O 105: -2.86 -0.75 -2.12; Zn 55: -0.13 0.41 3.76; Ga 20: -0.97 -3.38 -1.43", "about_this_form": ["The film doesn't go back once this defect is undone, so its changes include a lasting rearrangement."], "atoms": [{"line": "O 1s of atom 73", "is": "the most changed O within 4 Å", "neighbours_(and_how_many_O_each_metal_has)": "Ga at 1.84 Å (5 O), Ga at 1.86 Å (4 O), Ga at 1.96 Å (3 O)", "from_the_defect_Å": 2.85, "in_the_perfect_film": "Ga at 1.84 Å (5 O), Ga at 1.85 Å (4 O), Ga at 1.86 Å (4 O)", "moved_from_there_Å": 0.14, "initial-state_shift_in_r²SCAN_eV": 0.06, "of_which_the_change_from_the_perfect_film_eV": -0.62, "shift_with_the_hole_eV": {"r²SCAN": 0.06, "LAK": 0.06, "HSE06": 0.05}}, {"line": "Ga 2p of atom 7", "is": "a metal with a share of the trapped electrons", "neighbours": "O at 1.86, 1.88 and 1.96 Å; nearest metal Ga at 2.46 Å", "from_the_defect_Å": 1.48, "in_the_perfect_film": "O at 1.80, 1.80, 1.85 and 1.85 Å; nearest metal Ga at 3.06 Å", "moved_from_there_Å": 0.42, "s_electrons_gained_in_r²SCAN": 0.11, "initial-state_shift_in_r²SCAN_eV": 0.02, "of_which_the_change_from_the_perfect_film_eV": -0.14, "shift_with_the_hole_eV": {"r²SCAN": -0.38, "LAK": -0.4, "HSE06": -0.43}}, {"line": "Ga 2p of atom 31", "is": "a metal with a share of the trapped electrons", "neighbours": "O at 1.88, 1.94, 2.11 and 2.24 Å; nearest metal Ga at 2.46 Å", "from_the_defect_Å": 1.87, "in_the_perfect_film": "O at 1.85, 1.88, 1.97, 2.02 and 2.03 Å; nearest metal Ga at 2.82 Å", "moved_from_there_Å": 0.35, "s_electrons_gained_in_r²SCAN": 0.09, "initial-state_shift_in_r²SCAN_eV": 0.03, "of_which_the_change_from_the_perfect_film_eV": -0.13, "shift_with_the_hole_eV": {"r²SCAN": -0.41, "LAK": -0.4, "HSE06": -0.47}}], "other_atoms_within_4_Å": {"columns": "the atom (and its neighbours), its distance from the defect in Å, its initial-state shift in r²SCAN, and the change in that from the perfect film, in eV", "rows": ["O 87 (Ga3, was Ga2Zn) 1.93 0.13 -0.32", "Ga 0 (4 O) 2.19 0.57 -0.05", "O 78 (Ga3Zn) 2.70 -0.22 -0.34", "O 89 (Ga2Zn2) 2.84 1.00 0.04", "O 76 (Ga2Zn) 2.99 0.01 -0.04", "O 98 (Ga3Zn) 3.02 -0.25 -0.17", "O 130 (Ga2Zn2) 3.04 -0.34 -0.25", "O 108 (Ga2Zn) 3.08 -0.36 -0.41", "O 95 (Ga2Zn) 3.14 0.23 0.02", "Ga 15 (4 O) 3.14 -0.19 -0.28", "O 123 (GaZn2) 3.27 -0.16 0.23", "Zn 52 (4 O) 3.36 0.03 0.15", "Zn 65 (5 O, was 6 O) 3.42 -0.13 -0.15", "O 79 (Ga2Zn) 3.48 -0.39 -0.13", "Ga 37 (4 O) 3.51 0.43 0.14", "O 131 (Ga2Zn) 3.58 0.06 0.04", "Ga 3 (5 O) 3.60 0.03 -0.16", "O 105 (Ga3) 3.64 0.49 -0.33", "Zn 55 (4 O) 3.78 0.12 0.07", "Ga 20 (4 O) 3.79 0.35 -0.26"]}, "initial-state_shifts_in_r²SCAN_of_the_cell's_95_O": {"mean_change_from_the_perfect_film_of_the_13_within_4_Å_eV": -0.18, "greatest_eV": {"here": 1.0, "at_the_same_sites_in_the_perfect_film": 1.07}, "number_over_+0.8_eV": {"here": 4, "at_the_same_sites_in_the_perfect_film": 4}}, "mean_seconds_for_one_hole_on_16_vCPUs,_with_the_last_two_starting_from_r²SCAN's_orbitals": {"the start in PBEsol": 220, "r²SCAN": 250, "LAK": 282, "HSE06": 2427}, "run_times": ["r²SCAN ground state, with core levels and field gradients, in VASP, 2 runs (167 to 168 atoms): 657 to 660 s each on 16 vCPUs (AMD EPYC, Intel Xeon).", "single points with a core hole in r²SCAN, then LAK, then HSE06, in VASP, 3 runs (167 atoms): 2,533 to 3,795 s each on 16 vCPUs (AMD EPYC, Intel Xeon).", "LAK ground state, with core levels and field gradients, in VASP (167 atoms): 496 s on 16 vCPUs (Intel Xeon).", "HSE06 ground state, with core levels and field gradients, in VASP (167 atoms): 5,796 s on 16 vCPUs (Intel Xeon)."]}